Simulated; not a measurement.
{"formula": "NiO", "space_group": "Fm-3m", "property": "the optical frequencies, with the atoms that move in each", "method": {"name": "lattice dynamics at Γ, starting from the crystal as relaxed in r²SCANh", "program": "our DFT code", "run_in": "r²SCANh", "as_run": ["Our DFT code calculated the vibrations at Γ from displacements in r²SCANh, for the relaxed crystal, in its magnetic order and averaged over that order's domains."], "in_general": "The harmonic frequencies at the zone centre of the primitive cell are calculated in the ground state's own method and magnetic order, for a metal or an insulator. They leave out the longitudinal shift, anharmonicity and the rest of the zone, so they can't show that a crystal is stable. Against 15 or more crystals' measurements, r²SCAN's and HSE06's highest frequency was typically 2 or 3% off, more if soft. Our DFT code gives the force constants, or VASP the forces on displaced atoms, from which our own scripts take them. The scripts impose the crystal's symmetry and the acoustic sum rule, and find the modes."}, "structure": {"cell": {"a": 4.162}, "sites": [["Ni", "4a", 0, 0, 0], ["O", "4b", 0.5, 0.5, 0.5]], "relaxed_in": "r²SCANh", "starting_structure": "a measured one from the Crystallography Open Database"}, "values": {"lowest_optical_vibration_at_Γ_in_cm⁻¹": 395, "highest_vibration_at_Γ_without_the_longitudinal_shift_in_cm⁻¹": 395}, "notes_on_the_results": {"notes": ["Our DFT code calculated the vibrations at Γ from displacements in r²SCANh, for the relaxed crystal, in its magnetic order and averaged over that order's domains.", "Optical vibrations at Γ in cm⁻¹: 395 (×3). Its kinetic energy is 79% O and 21% Ni. In a polar crystal these are the transverse frequencies.", "Each element's frequency in cm⁻¹, if one of its atoms moved in every primitive cell, all in step, with the other atoms held, as a root mean square over sites and directions: Ni 183 and O 350. That leaves out the forces between an atom and its own copies, the nearest 2.9 Å away, so an atom that moved alone could be far faster. The root mean square of all the frequencies at Γ, with the three acoustic ones as zero, is 279 cm⁻¹."]}, "run_times": {"this_calculation": ["Our DFT code, r²SCANh finite-difference Γ-point phonons with their ground state (4 atoms, 500 k-points, spin-polarised): 3.2 min on 16 vCPUs (Intel Xeon)."]}}